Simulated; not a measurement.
{"formula": "Sr2RhPd3Bi4", "space_group": "P-4m2", "property": "optical response and colour of a metal", "method": {"name": "r²SCAN+rVV10", "program": "dft", "known_error": "In our tests on 21 metals, its reflectance near 633 nm missed the measured one by 4 percentage points in the median, but by 19 to 28 in copper, TiN and AuAl₂, and in an earlier test by 38 in VN."}, "notes": ["The spectrum is that of independent particles, without local fields or spin–orbit coupling. The free electrons' damping isn't calculated, but taken as 0.1 eV. The transitions between bands are smeared by 0.1 eV, and their lifetimes, which would smooth peaks and dips, are left out.", "A reflectance is a flat surface's at normal incidence, and the colour is that of its mirror reflection in daylight. They and ε are means over polarisations. The film is free-standing and has that mean ε, and the sunlight is AM1.5G. The sphere is far smaller than the wavelength, and a value for a range is a mean over photon energy. The dip is the lowest clear local minimum from 390 to 750 nm, and its place is only rough.", "The lowest plasmon is taken as the first energy at which ε₁ rises through zero with an ε₂ under 2, or under 5 if that zero is sharp. The strongest peak of energy loss can lie far higher. Over 8 eV ε₁ often grazes zero, so the plasmon can be many eV wide, and another zero could have counted. Its energy hasn't been tested against measurement."], "structure": {"cell": {"a": 4.782, "c": 10.872}, "sites": [["Sr", "2g", 0, 0.5, 0.2387], ["Rh", "1a", 0, 0, 0], ["Pd", "1b", 0.5, 0.5, 0], ["Pd", "2g", 0, 0.5, 0.6328], ["Bi", "1c", 0.5, 0.5, 0.5], ["Bi", "1d", 0, 0, 0.5], ["Bi", "2g", 0, 0.5, 0.8795]], "relaxed_in": "r²SCAN+rVV10", "starting_structure": "a calculated one from the Alexandria database"}, "values": {"unscreened_plasma_energy_of_free_electrons_eV": 4.08, "least_unscreened_plasma_energy_over_polarisations_eV": 1.64, "polarisation_of_plasmon_and_onset": "across c", "lowest_plasmon_eV": 10.98, "interband_onset_eV": null, "reflectance_percent": {"450 nm": 37, "550 nm": 35, "633 nm": 56, "650 nm": 58}, "permittivity_at_633_nm": {"ε1": -4.9, "ε2": 8.4}, "dip_in_reflectance": {"wavelength_nm": 530, "reflectance_percent": 34}, "interband_ε2": {"0.5 eV": 72, "0.75 eV": 37, "1 eV": 29, "1.25 eV": 20, "1.5 eV": 14, "2 eV": 7.8, "3 eV": 7.7, "5 eV": 7.9}, "plasmonic_quality_−ε1/ε2_at_633_nm": 0.58, "colour_CIELAB": {"L*": 70, "a*": 14, "b*": 5, "C*": 15}, "sunlight_absorbed_by_an_opaque_piece_percent": 41, "daylight_through_a_10_nm_film_percent": 49, "width_of_hyperbolic_range_eV": 0.0, "absorption_of_a_small_sphere_in_water_um2_per_um3": {"400 to 700 nm": 27, "700 to 1350 nm": 6.7}, "mean_interband_ε2_from_800_to_2500_nm": 30}, "ground_state": {"method": "r²SCAN+rVV10", "program": "dft", "energy_above_hull_meV_per_atom": 28, "magnetic_order": "none"}, "notes_on_the_results": {"notes": ["The free electrons' plasma energy is 4.08 eV (4.9 across c and 1.6 along c). The plasmon is given for light polarised across c, where the crystal conducts best. That polarisation's ε₁ first rises through zero at 2.25 eV, but with an ε₂ of 5.6 that is too damped to count as a plasmon. The lowest zero that is sharp, or has little loss, is the plasmon at 10.98 eV.", "Up to 8 eV, the mean ε₂ of the transitions between bands has a local peak of 8.9 at 3.9 eV. For light polarised across c, the ε₂ of the transitions between bands is already over 1 at 0.3 eV, the lowest energy that is looked at, so no onset is given. A clear window, in which it stays under 1 just above the plasmon, is looked for only where the plasmon lies under 5 eV.", "At 633 nm, depending on the polarisation, it reflects 59% across c and 51% along c, a contrast of 8 points.", "Between 0.5 and 5 eV, a small sphere of it in water absorbs with its most prominent peak at 2.14 eV, where its cross-section for each volume is 35 μm² per μm³ and ε is −2.5 + 5.4i for the polarisation that absorbs most. By 5 eV that cross-section has risen further, to 57. The sphere's plasmon needs ε₁ near −3.5 and a small ε₂.", "From 0.3 eV, the lowest energy that is looked at, to 0.96 eV, ε₁ is negative for one polarisation and positive for another, and that is the widest of several such stretches. But to count as hyperbolic it has to be larger in size than ε₂ in both, and no such range is 0.05 eV wide. Within that stretch it comes nearest at 0.44 eV, where ε is −137 + 118i across c and 33 + 65i along c."]}, "run_times": {"this_property": ["r²SCAN+rVV10 single point with independent-particle optics (10 atoms, 256 k-points, 128-point k-mesh for the optics, 177 bands, k·p interpolation between the k-points): 2.2 min on 4 vCPUs (AMD EPYC)."]}}